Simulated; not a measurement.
{"film": "amorphous MgSiO₃", "guest": "Mg", "method": "Plane-wave PAW DFT in our DFT code, at Γ, in fixed periodic cells with one added atom of the guest. Many starts were proposed by a learned potential, and r²SCAN found every structure here, with a cutoff of 330 eV, coarse grids and a held total spin. Energies are single points at those structures, with a free spin and the program's search for lower electronic states, in r²SCAN, r²SCAN+rVV10 and PBEsol at 570 eV, and in HSE06 and DD-PBE0 at 510 eV. (The cutoffs are smooth, and the program's warnings quote their upper ends, 10% higher.) Another method may prefer another site, spin or path than r²SCAN's. DD-PBE0 is PBE0 with 1/ε∞ of exact exchange, here 0.4. A full shell with a wide gap was tested for a magnetic state only in r²SCAN. There is no spin–orbit coupling, and no thermal or zero-point term. A cell's highest filled and lowest empty Kohn–Sham levels are given where they lie at the guest, shifted for its images, which can put them outside the gap.", "cells": "The film is modelled by 5 periodic cells, with no surface, which were chosen from 8 for a low energy and a wide gap. They were quenched from the melt, with springs to keep hot anions from pairing: 5 by the learned potential NEP89, under 1 GPa, at a median of about 9 K/ps. The learned potential PET-MAD-S 1.6 then annealed each briefly and kept whichever of 210 or more local disturbances lowered it, and r²SCAN+rVV10 relaxed it to zero stress. This record uses 2 of them.", "check_against_measurements": "We found no measured energy of solution or charge level to check these against. Ten ions' bonds in silica, two silicate glasses and As₂Se₃ were a mean of 3.7% from those in X-ray absorption, and mostly too long, which missed our mark of 3%. The measured ions have compensating charges nearby, which these lack, and six are in a glass of another composition.", "known_errors": "Cells scatter by a median 0.14 eV, and in 10 trials another seed's first search moved the stablest energy by a mean of 0.15 eV (each about 6% of a typical one), and at worst by 0.65 eV. In cells four times as large, 9 energies at charge +1 moved by a mean of 0.02 eV (about 1%), 16 at +2 by 0.10 eV (2%), and 10 at higher charges by 0.25 eV (5%), and at worst by 0.53 eV. About a tenth of charged sites have a potential that is centred away from the guest, and can be further off. VASP's r²SCAN, at the same structures, differed from 21 energies of solution by a mean of 0.04 eV (1.5%). A search twice as hard found a site over 0.1 eV lower for 16 of 81 charges, and ended that much higher for 3. Real films have rarer and deeper sites, and other defects, than a few small cells do, and their density may differ.", "film_alone": {"atoms_in_a_cell": {"Mg": 22, "O": 66, "Si": 22}, "density_g_per_cm3": 2.81, "r²SCAN_permittivity_at_Γ_as_a_median_of_three_cells": {"static": 7.14, "optical": 2.53}, "gap_at_Γ_eV": {"r²SCAN": 4.49, "r²SCAN+rVV10": 4.39, "PBEsol": 3.8, "HSE06": 5.57, "DD-PBE0": 7.84}}, "definitions": "An energy of solution is that of moving one atom from its own crystal (hcp Mg, relaxed in each semilocal method on a dense mesh), or from the vacuum, to the lowest site found in a cell. Any electrons go to or from the middle of that method's gap. A real contact sets another Fermi level, and each eV higher adds the charge × 1 eV, so a negative energy needn't mean that the metal dissolves. A charge is the whole cell's, and needn't be the guest's oxidation state. Its images are corrected by Kumagai and Oba's scheme. Charges from 0 to +2 were tried. A learned potential relaxed over 100 starts in a cell, in its voids and its bonds, and at each charge r²SCAN relaxed the lowest few and some others. In cell 1 r²SCAN also started from low sites found there for Pt, Co and Au. In cell 2 r²SCAN also started from low sites found there for Zn, W, Ir and Co. The guest replaces no atom, so a slow reaction with the film could end lower. A charge has values only if r²SCAN leaves no loose electron, hole or spin in the film in at least half of the cells, though the film's own bonds may take up or give a pair of electrons. A level under 0 or over the gap lies in a band. Two of the film's atoms count as bonded up to 0.33 Å over their covalent radii's sum, unless both are Si, Ge, B or P and they share two or more N, O or C neighbours. A bond is listed as broken or made only if their distance also changes by over 0.5 Å, and a metal's contacts with metals, Si or Ge aren't listed.", "stablest_charge_at_mid-gap": {"r²SCAN": "+2", "r²SCAN+rVV10": "+2", "PBEsol": "+2", "HSE06": "+2", "DD-PBE0": "+2"}, "mean_charge_levels_over_the_valence_edge_eV": {"r²SCAN": {"+2/0": 3.35}, "r²SCAN+rVV10": {"+2/0": 3.33}, "PBEsol": {"+2/0": 3.02}, "HSE06": {"+2/0": 4.2}, "DD-PBE0": {"+2/0": 5.6}}, "methods_agree_on": {"the_stablest_charge": true, "the_sign_from_its_crystal": true, "the_sign_from_the_free_atom": true}, "by_charge": {"0": {"mean_from_its_crystal_eV": {"r²SCAN": -0.39, "r²SCAN+rVV10": -0.5, "PBEsol": -0.29}, "mean_from_the_free_atom_eV": {"r²SCAN": -2.1, "r²SCAN+rVV10": -2.31, "PBEsol": -2.01, "HSE06": -1.74, "DD-PBE0": -1.77}, "r²SCAN_lowest_sites": {"cell 1": {"film's_bonds_changed": {"broken": {"Mg–O": 9, "Si–O": 2}, "made": {"Mg–O": 8, "Si–O": 1}}, "neighbours_Å": "O 1.90, O 1.91, O 2.07, O 2.10, O 2.17, Si 2.40, O 2.67", "guest's_Bader_charge_e": 1.75, "cell's_moment_μB": 0, "highest_filled_level": {"over_the_film's_valence_edge_eV": 1.36, "share_on_the_guest": 0.01}, "atoms_within_3.6_Å_of_the_guest_xyz": "O -1.86 -0.06 0.38; O 0.28 -0.26 -1.87; O 0.46 -0.62 1.93; O 0.42 1.84 0.92; O 2.15 0.12 0.25; Si 1.39 0.84 1.77; O -1.01 2.00 -1.45; Si 0.02 1.22 -2.46; Mg -2.35 -1.88 0.29; Si -2.61 0.99 1.30; O -1.38 -2.70 -1.16; Mg 1.10 -1.80 -2.74; O 1.44 1.99 -2.44; O -1.91 1.36 2.71; Mg 2.99 1.67 -1.10"}, "cell 2": {"film's_bonds_changed": {"broken": {"Mg–O": 4, "Si–O": 2}, "made": {"Mg–O": 1}}, "neighbours_Å": "O 1.91, O 1.96, O 1.99, O 2.07", "guest's_Bader_charge_e": 1.76, "cell's_moment_μB": 0, "highest_filled_level": {"over_the_film's_valence_edge_eV": 1.13, "share_on_the_guest": 0.01}, "atoms_within_3.6_Å_of_the_guest_xyz": "O -0.75 -0.78 1.58; O -0.04 -1.53 -1.22; O -0.67 1.41 -1.25; O 0.83 1.49 1.17; Mg 0.12 2.95 -0.24; Mg -1.31 0.88 2.56; Si 2.32 1.28 1.75; O 3.14 0.63 0.48; Si 0.98 -2.73 -1.50; O -1.51 2.55 1.38; Si -1.99 1.48 -2.21; O -2.60 -0.06 -2.08; Mg -1.28 -1.42 -2.74; Mg -2.57 -1.39 1.62; O 2.47 -2.26 -0.97; Mg -0.03 -2.10 2.86"}}}}, "charges_with_no_value": {"+1": "In r²SCAN an electron lies in the film, away from the guest, in most or all of the cells."}, "doubts": ["Some of these results are doubtful; see the notes after them."], "notes_on_the_results": {"doubts": ["At charge +2 in cell 2, the film ends 0.68 eV lower in r²SCAN once the guest is taken out again, and that gain isn't counted."]}, "run_times": ["the guest's starting places, by geometry alone, 2 runs: 29 to 30 s each on 4 vCPUs (Intel Xeon).", "relaxations with a learned potential, and not DFT, 12 runs (111 atoms): 8 to 45 s each on one shared H100.", "relaxations at each charge, in r²SCAN at the searches' cutoff, in our DFT code, 2 runs (111 atoms): 467 to 502 s each on 8 vCPUs (AMD EPYC).", "relaxations at each charge, in r²SCAN at the searches' cutoff, in our DFT code, 4 runs (111 atoms): 106 to 165 s each on 4 vCPUs (AMD EPYC, AMD EPYC 9755, Intel Xeon).", "single points in r²SCAN, then r²SCAN+rVV10, then PBEsol, with the search for lower states, in our DFT code, 6 runs (110 to 111 atoms): 44 to 128 s each on 8 vCPUs (AMD EPYC, AMD EPYC 9755, Intel Xeon).", "single points in HSE06, then DD-PBE0, with the search for lower states, in our DFT code, 2 runs (110 atoms): 12 s each on one H200.", "relaxations of the film with the guest taken out, in r²SCAN at the searches' cutoff, in our DFT code, 3 runs (110 atoms): 160 to 335 s each on 4 vCPUs (AMD EPYC, Intel Xeon).", "single points in r²SCAN, with the search for lower states, in our DFT code, 3 runs (110 atoms): 107 to 145 s each on 8 vCPUs (AMD EPYC 9755, Intel Xeon).", "single points in HSE06, then DD-PBE0, with the search for lower states, in our DFT code, 4 runs (111 atoms): 14 to 43 s each on one H100.", "the free atom in r²SCAN, in our DFT code (1 atoms): 39 s on 8 vCPUs (AMD EPYC).", "the free atom in r²SCAN+rVV10, in our DFT code (1 atoms): 51 s on 8 vCPUs (AMD EPYC).", "the free atom in PBEsol, in our DFT code (1 atoms): 7 s on 8 vCPUs (AMD EPYC).", "the free atom in HSE06, in our DFT code (1 atoms): 27 s on 8 vCPUs (AMD EPYC).", "the free atom in DD-PBE0, in our DFT code (1 atoms): 34 s on 8 vCPUs (AMD EPYC).", "the guest's own crystal, relaxed in r²SCAN, in our DFT code (2 atoms): 18 s on 8 vCPUs (AMD EPYC).", "the guest's own crystal, relaxed in r²SCAN+rVV10, in our DFT code (2 atoms): 13 s on 8 vCPUs (AMD EPYC).", "the guest's own crystal, relaxed in PBEsol, in our DFT code (2 atoms): 9 s on 8 vCPUs (AMD EPYC)."]}